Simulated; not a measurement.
{"formula": "MnSiN2", "space_group": "Pna2_1", "property": "infrared spectrum", "method": {"name": "r²SCAN, from the harmonic vibrations at Γ and the Born charges, with those charges from Berry phases, and with the electronic permittivity in HSE06", "program": "dft", "known_error": "In our tests of r²SCAN on 200 measured infrared and Raman lines of 41 crystals, half of the frequencies were within 1.6% and nine in ten within 7%, soft ones worst, but no intensity was compared with a measurement; none of those tests was on a magnet."}, "notes": ["In our tests HSE06's electronic permittivity was 5% below the measured one in MnO, and 7 to 25% below PBEsol+U's in four oxides.", "By symmetry, the optical modes are 12A2, seen in Raman spectra alone; and 11A1 + 11B1 + 11B2, seen in both Raman and infrared spectra.", "Only a few kinds of bond are examined in naming a mode's motion, so it may also stretch others.", "The lines are at their harmonic, transverse frequencies. Stability away from Γ wasn't calculated. Intensities are areas, averaged over directions and for a mole of the formula as it's written. A relative one has the largest as 100, and is null where symmetry forbids the line. Brackets give the direction of the field that is absorbed. Only the main shares of the kinetic energy are given.", "The remaining notes are on the crystal's structure and ground state.", "A real form can lie above another if it is made at high pressure or temperature. DFT can also misrank two forms, as r²SCAN puts rutile above anatase, and hcp Co above bcc.", "r²SCAN can choose the wrong magnetic order, or give one to a crystal that really has none."], "caution": "Some of these results are doubtful; see the notes after them.", "values": {"infrared_active_lines": 33, "strongest_line_cm-1": 708, "its_intensity_km_per_mol": 588, "total_intensity_km_per_mol": 4359, "highest_polar_longitudinal_frequency_cm-1": 1002, "lines": [{"frequency_cm-1": 141, "symmetry": "A2", "relative_intensity": null, "raman_active": true, "kinetic_energy": "Mn 78%, N 15%"}, {"frequency_cm-1": 147, "symmetry": "A1 (∥ c)", "relative_intensity": 0, "raman_active": true, "kinetic_energy": "Mn 86%"}, {"frequency_cm-1": 155, "symmetry": "B1 (∥ a)", "relative_intensity": 0, "raman_active": true, "kinetic_energy": "Mn 79%"}, {"frequency_cm-1": 170, "symmetry": "B2 (∥ b)", "relative_intensity": 0, "raman_active": true, "kinetic_energy": "Mn 91%"}, {"frequency_cm-1": 170, "symmetry": "B1 (∥ a)", "relative_intensity": 0, "raman_active": true, "kinetic_energy": "Mn 89%"}, {"frequency_cm-1": 171, "symmetry": "A2", "relative_intensity": null, "raman_active": true, "kinetic_energy": "Mn 88%"}, {"frequency_cm-1": 177, "symmetry": "A1 (∥ c)", "relative_intensity": 0, "raman_active": true, "kinetic_energy": "Mn 88%"}, {"frequency_cm-1": 186, "symmetry": "A2", "relative_intensity": null, "raman_active": true, "kinetic_energy": "Mn 95%"}, {"frequency_cm-1": 194, "symmetry": "B2 (∥ b)", "relative_intensity": 0, "raman_active": true, "kinetic_energy": "Mn 97%"}, {"frequency_cm-1": 260, "symmetry": "B1 (∥ a)", "relative_intensity": 8, "raman_active": true, "kinetic_energy": "Mn 49%, Si 33%, N 18%"}, {"frequency_cm-1": 270, "symmetry": "A1 (∥ c)", "relative_intensity": 17, "raman_active": true, "kinetic_energy": "Mn 48%, Si 31%, N 20%"}, {"frequency_cm-1": 294, "symmetry": "A1 (∥ c)", "relative_intensity": 0, "raman_active": true, "kinetic_energy": "Si 60%, N 28%"}, {"frequency_cm-1": 296, "symmetry": "B2 (∥ b)", "relative_intensity": 11, "raman_active": true, "kinetic_energy": "Mn 49%, Si 33%, N 18%"}, {"frequency_cm-1": 302, "symmetry": "A2", "relative_intensity": null, "raman_active": true, "kinetic_energy": "Si 61%, N 27%"}, {"frequency_cm-1": 378, "symmetry": "A2", "relative_intensity": null, "raman_active": true, "kinetic_energy": "Si 51%, N 37%"}, {"frequency_cm-1": 380, "symmetry": "B1 (∥ a)", "relative_intensity": 0, "raman_active": true, "kinetic_energy": "Si 48%, N 36%, Mn 16%"}, {"frequency_cm-1": 406, "symmetry": "A2", "relative_intensity": null, "raman_active": true, "kinetic_energy": "N 87%"}, {"frequency_cm-1": 412, "symmetry": "B2 (∥ b)", "relative_intensity": 4, "raman_active": true, "kinetic_energy": "N 64%, Si 28%"}, {"frequency_cm-1": 432, "symmetry": "B1 (∥ a)", "relative_intensity": 0, "raman_active": true, "kinetic_energy": "N 71%, Si 17%"}, {"frequency_cm-1": 459, "symmetry": "A1 (∥ c)", "relative_intensity": 4, "raman_active": true, "kinetic_energy": "N 89%"}, {"frequency_cm-1": 474, "symmetry": "A1 (∥ c)", "relative_intensity": 1, "raman_active": true, "kinetic_energy": "N 62%, Si 32%"}, {"frequency_cm-1": 485, "symmetry": "B1 (∥ a)", "relative_intensity": 28, "raman_active": true, "kinetic_energy": "N 71%, Si 25%"}, {"frequency_cm-1": 494, "symmetry": "B2 (∥ b)", "relative_intensity": 20, "raman_active": true, "kinetic_energy": "N 85%"}, {"frequency_cm-1": 512, "symmetry": "A1 (∥ c)", "relative_intensity": 50, "raman_active": true, "kinetic_energy": "N 52%, Si 47%"}, {"frequency_cm-1": 524, "symmetry": "B2 (∥ b)", "relative_intensity": 3, "raman_active": true, "kinetic_energy": "Si 64%, N 34%"}, {"frequency_cm-1": 539, "symmetry": "A2", "relative_intensity": null, "raman_active": true, "kinetic_energy": "N 87%"}, {"frequency_cm-1": 552, "symmetry": "A2", "relative_intensity": null, "raman_active": true, "kinetic_energy": "Si 60%, N 38%"}, {"frequency_cm-1": 564, "symmetry": "B1 (∥ a)", "relative_intensity": 58, "raman_active": true, "kinetic_energy": "N 68%, Si 30%"}, {"frequency_cm-1": 592, "symmetry": "B2 (∥ b)", "relative_intensity": 0, "raman_active": true, "kinetic_energy": "N 70%, Si 28%"}, {"frequency_cm-1": 616, "symmetry": "A2", "relative_intensity": null, "raman_active": true, "kinetic_energy": "N 73%, Si 26%"}, {"frequency_cm-1": 617, "symmetry": "A1 (∥ c)", "relative_intensity": 7, "raman_active": true, "kinetic_energy": "N 98%"}, {"frequency_cm-1": 659, "symmetry": "B1 (∥ a)", "relative_intensity": 25, "raman_active": true, "kinetic_energy": "N 67%, Si 33%"}, {"frequency_cm-1": 687, "symmetry": "A1 (∥ c)", "relative_intensity": 94, "raman_active": true, "kinetic_energy": "Si 51%, N 49%", "motion": "stretches Si–N"}, {"frequency_cm-1": 699, "symmetry": "B2 (∥ b)", "relative_intensity": 27, "raman_active": true, "kinetic_energy": "N 58%, Si 42%", "motion": "stretches Si–N"}, {"frequency_cm-1": 708, "symmetry": "B2 (∥ b)", "relative_intensity": 100, "raman_active": true, "kinetic_energy": "N 57%, Si 42%", "motion": "stretches Si–N"}, {"frequency_cm-1": 734, "symmetry": "A2", "relative_intensity": null, "raman_active": true, "kinetic_energy": "N 60%, Si 40%", "motion": "stretches Si–N"}, {"frequency_cm-1": 748, "symmetry": "B1 (∥ a)", "relative_intensity": 2, "raman_active": true, "kinetic_energy": "N 61%, Si 39%", "motion": "stretches Si–N"}, {"frequency_cm-1": 871, "symmetry": "A1 (∥ c)", "relative_intensity": 0, "raman_active": true, "kinetic_energy": "N 78%, Si 22%", "motion": "stretches Si–N"}, {"frequency_cm-1": 874, "symmetry": "B1 (∥ a)", "relative_intensity": 97, "raman_active": true, "kinetic_energy": "N 79%, Si 21%", "motion": "stretches Si–N"}, {"frequency_cm-1": 877, "symmetry": "B2 (∥ b)", "relative_intensity": 71, "raman_active": true, "kinetic_energy": "N 82%, Si 18%", "motion": "stretches Si–N"}, {"frequency_cm-1": 900, "symmetry": "A2", "relative_intensity": null, "raman_active": true, "kinetic_energy": "N 79%, Si 21%", "motion": "stretches Si–N"}, {"frequency_cm-1": 906, "symmetry": "A1 (∥ c)", "relative_intensity": 84, "raman_active": true, "kinetic_energy": "N 81%, Si 19%", "motion": "stretches Si–N"}, {"frequency_cm-1": 907, "symmetry": "B2 (∥ b)", "relative_intensity": 12, "raman_active": true, "kinetic_energy": "N 97%", "motion": "stretches Si–N"}, {"frequency_cm-1": 923, "symmetry": "A2", "relative_intensity": null, "raman_active": true, "kinetic_energy": "N 84%, Si 16%", "motion": "stretches Si–N"}, {"frequency_cm-1": 944, "symmetry": "B1 (∥ a)", "relative_intensity": 15, "raman_active": true, "kinetic_energy": "N 83%, Si 17%", "motion": "stretches Si–N"}]}, "structure": {"cell": {"a": 5.234, "b": 6.446, "c": 5.074}, "sites": [["Mn", "4a", 0.077, 0.1252, 0], ["Si", "4a", 0.0692, 0.6249, 0.0028], ["N", "4a", 0.0511, 0.5926, 0.3441], ["N", "4a", 0.1112, 0.1579, 0.413]], "relaxed_in": "r²SCAN", "starting_structure": "a measured one from the Crystallography Open Database"}, "ground_state": {"method": "r²SCAN", "program": "dft", "energy_above_hull_meV_per_atom": 7, "magnetic_order": "antiferromagnetic"}, "notes_on_the_results": {"notes": ["The second strongest line, at 874 cm⁻¹, is 97% as strong as the strongest, so a small error could make them change places.", "The Born charges, as means over directions and each element's atoms, are 1.98 for Mn, 3.33 for Si and −2.65 for N.", "The remaining notes are on the crystal's structure and ground state.", "The crystal lies 7 meV per atom above another structure of this formula, one from our own calculations in space group I-42d.", "Without a U, the gap in r²SCAN of a compound with moments on an open d shell can be several times too narrow."]}, "run_times": {"this_property": ["r²SCAN finite-difference Γ-point phonons with their ground state (16 atoms, 96 k-points, spin-polarised): 10 min on 16 vCPUs (AMD EPYC).", "r²SCAN single point with Berry-phase polarisation, 25 runs (16 atoms, 180 k-points, spin-polarised): 51 s to 1.7 min each on 16 vCPUs (AMD EPYC), summing to 28 min.", "HSE06 single point (16 atoms, 36 k-points, spin-polarised): 36 s on 16 vCPUs (AMD EPYC).", "HSE06 DFPT permittivity and Born charges with their ground state (16 atoms, 36 k-points, spin-polarised): 10 min on 32 vCPUs (AMD EPYC).", "Together these used 16 vCPU-hours."]}}